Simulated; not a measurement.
{"formula": "Zr4NiCuP2", "space_group": "Pm", "property": "relaxed structure and formation energy", "method": {"name": "r²SCAN", "program": "dft", "known_error": "On magnetic metals in our tests, it missed measured formation enthalpies by 0.08 eV per atom and volumes by 2% on average. Its competing phases and elements may have used any of our builds. Put on one zero, their energies agreed within 0.13 meV per atom in nine of ten, but about one magnetic run in fifty ended in another state."}, "notes": ["A learned potential took the relaxation's first steps, and DFT finished it. No distortion of lower symmetry was looked for, except any that an order of spins or orbitals brings, so the crystal may be unstable against one.", "The hull is built from a list of measured and predicted phases of these elements, in the same method. Most of those were relaxed by a learned potential and then loosely by DFT, which in a few left the potential's cell as it was.", "In our tests the cohesive energies of 22 transition metals missed by 0.4 eV per atom on average, and a compound carries its elements' errors in proportion.", "The states at the Fermi level are averaged over about 0.1 eV.", "A label such as Zr1 counts that element's sites, in the structure's order.", "Our list of phases has no other structure of this formula, so none was compared."], "caution": "Some of these results are doubtful; see the notes after them.", "structure": {"cell": {"a": 5.264, "b": 3.638, "c": 7.52, "beta": 110.16}, "sites": [["Zr", "1a", 0, 0, 0], ["Zr", "1a", 0.4927, 0, 0.4923], ["Zr", "1b", 0.0562, 0.5, 0.635], ["Zr", "1b", 0.5615, 0.5, 0.1458], ["Ni", "1a", 0.9245, 0, 0.3566], ["Cu", "1b", 0.6368, 0.5, 0.7821], ["P", "1a", 0.4168, 0, 0.858], ["P", "1b", 0.1348, 0.5, 0.2803]], "relaxed_in": "r²SCAN", "before_relaxation": {"source": "a calculated one from the Open Quantum Materials Database", "space_group": "Pm", "cell": {"a": 5.275, "b": 3.657, "c": 7.524, "beta": 110.48}, "sites": [["Zr", "1a", 0, 0, 0], ["Zr", "1a", 0.4916, 0, 0.4928], ["Zr", "1b", 0.0544, 0.5, 0.6359], ["Zr", "1b", 0.5589, 0.5, 0.1465], ["Ni", "1a", 0.924, 0, 0.3573], ["Cu", "1b", 0.635, 0.5, 0.7825], ["P", "1a", 0.4138, 0, 0.8592], ["P", "1b", 0.1355, 0.5, 0.2801]]}}, "values": {"formation_energy_eV_per_atom": -1.008, "energy_above_hull_meV_per_atom": 4, "cohesive_energy_eV_per_atom": 5.77, "band_gap_eV": 0.0, "states_at_fermi_level_per_eV_per_atom": 0.65, "unenhanced_sommerfeld_coefficient_mJ_per_K2_per_mol_of_atoms": 1.54, "density_g_per_cm3": 6.74, "volume_Å3_per_atom": 16.9, "magnetic_order": "ferromagnetic", "kind_of_order_is_decided_in_this_method": false, "net_moment_μB_per_formula_unit": 0.54, "dimensions_of_bonding": 3, "is_polar": true, "nearest_neighbours_Å": {"Ni–P": 2.3, "Cu–P": 2.33, "Zr–Ni": 2.68, "Zr–P": 2.69}, "neighbours": {"Zr1": "4 P (2 at 2.69, 1 at 2.75 and 1 at 2.88 Å), 2 Cu at 2.74 Å, 1 Ni at 2.84 Å and 9 Zr at 3.32 to 3.72 Å", "Zr2": "3 P (2 at 2.71 and 1 at 2.91 Å), 2 Cu at 2.74 Å, 2 Ni at 2.79 and 2.81 Å and 9 Zr at 3.30 to 3.72 Å", "Zr3": "2 Ni at 2.68 Å, 3 P (2 at 2.74 and 1 at 2.84 Å), 2 Cu at 2.79 and 2.87 Å and 9 Zr at 3.33 to 3.70 Å", "Zr4": "2 Ni at 2.72 Å, 4 P (2 at 2.73, 1 at 2.76 and 1 at 2.83 Å), 1 Cu at 2.90 Å and 9 Zr at 3.30 to 3.70 Å", "Ni": "2 P at 2.30 Å (104° apart) and 7 Zr at 2.68 to 2.84 Å", "Cu": "2 P at 2.33 Å (103° apart) and 7 Zr at 2.74 to 2.90 Å", "P1": "2 Cu at 2.33 Å (103° apart) and 7 Zr at 2.73 to 2.91 Å", "P2": "2 Ni at 2.30 Å (104° apart) and 7 Zr at 2.69 to 2.84 Å"}, "shortest_distances_of_other_pairs_Å": {"Ni–Ni": 3.64, "Cu–Cu": 3.64}, "lowest_mixture_of_other_formulas": [{"formula": "Zr2NiP", "space_group": "P2_1/m", "share_of_atoms": 0.5, "formation_energy_eV_per_atom": -1.082, "structure_is_from": "the Materials Project"}, {"formula": "Zr3P2", "space_group": "Pnma", "share_of_atoms": 0.198, "formation_energy_eV_per_atom": -1.387, "structure_is_by_analogy": true}, {"formula": "Zr9Cu2P4", "space_group": "P4/mbm", "share_of_atoms": 0.172, "formation_energy_eV_per_atom": -1.009, "structure_is_by_analogy": true}, {"formula": "Zr14Cu51", "space_group": "P-6", "share_of_atoms": 0.13, "formation_energy_eV_per_atom": -0.176, "structure_is_from": "the Materials Project"}], "energy_above_that_mixture_meV_per_atom": 4}, "notes_on_the_results": {"notes": ["Through their 4 P, Zr1 and Zr4 each share edges with 5 Zr, and corners with 14 Zr (Zr–P–Zr 74 to 151°). Through their 3 P, Zr2 and Zr3 each share edges with 3 Zr, and corners with 12 Zr (Zr–P–Zr 74 to 151°). That count leaves out Ni and Cu.", "The formation energy is relative to ω-Zr (lower in r²SCAN than its usual form), ferromagnetic fcc Ni, fcc Cu and black P (measured enthalpies usually start from red P or else from white P, which lies higher).", "The magnetic order is undecided, since the lowest states are too close to rank with confidence. DFT often gives a metal weak moments that the real one lacks, so this one's may not be real."]}, "run_times": {"relaxation_and_ground_state": ["The learned potential PET-OMat, first guess at the structure, which DFT may not use (8 atoms): 7 s on 4 vCPUs (AMD EPYC).", "r²SCAN single point, 7 runs (8 atoms): from 12 s (240 k-points, light settings) to 57 s (240 k-points, spin-polarised, light settings) on 4 vCPUs, summing to 3.5 min.", "r²SCAN single point, 8 runs: from 12 s (8 atoms, 294 k-points, spin-polarised, light settings) to 70 s (16 atoms, 135 k-points, spin-polarised, light settings) on 16 vCPUs (AMD EPYC), summing to 4.7 min.", "r²SCAN relaxation (8 atoms, 270 k-points, spin-polarised, 7 steps): 35 s on 16 vCPUs (AMD EPYC).", "r²SCAN single point with band energies (8 atoms, 630 k-points, bands at 454 k-points, spin-polarised): 49 s on 16 vCPUs (AMD EPYC).", "Together these used 1.9 vCPU-hours."]}}